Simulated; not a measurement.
{"formula": "Ga2AsP", "space_group": "R3m", "property": "piezoelectric response", "method": {"name": "r²SCAN, from the Berry phases and stresses of strained cells, the Born charges and the vibrations at Γ, at 0 K", "program": "dft", "known_error": "In our tests of r²SCAN on three crystals like wurtzite, d₃₃ was 2 to 20% from the measured one, and a soft crystal's coefficients, or those whose electrons' and atoms' parts largely cancel, can be much further off."}, "notes": ["The coefficients are the independent ones of one domain, in Voigt's notation, with x along a and y in the plane of a and b. e is for a held strain, and d for a free crystal.", "The remaining notes are on the crystal's structure and ground state.", "The gap in r²SCAN is typically 20 to 30% too narrow, by our tests."], "caution": "Some of these results are doubtful; see the notes after them.", "structure": {"cell": {"a": 3.93, "c": 19.261}, "sites": [["Ga", "3a", 0, 0, 0], ["Ga", "3a", 0, 0, 0.4952], ["As", "3a", 0, 0, 0.6224], ["P", "3a", 0, 0, 0.1226]], "relaxed_in": "r²SCAN", "starting_structure": "a calculated one from the Materials Project"}, "values": {"largest_longitudinal_e_C_per_m2": 0.23, "largest_longitudinal_d_pC_per_N": 1.7, "largest_shear_d_pC_per_N": 3.0, "size_of_hydrostatic_d_pC_per_N": 0.1, "largest_longitudinal_g_mV_m_per_N": 15.8, "largest_thickness_coupling_k2_percent": 0.3, "largest_shear_thickness_coupling_k2_percent": 0.5, "largest_clamped_film_e31f_C_per_m2": 0.2, "largest_harvesting_figure_GPa": 0.4, "e_C_per_m2": {"e15": 0.12, "e22": 0.16, "e31": 0.12, "e33": -0.22}, "d_pC_per_N": {"d15": 1.8, "d22": 1.2, "d31": 0.9, "d33": -1.6}, "elastic_constants_GPa": {"C11": 158, "C12": 45.0, "C13": 35.4, "C33": 169, "C44": 46.5, "C14": -13.7}}, "ground_state": {"method": "r²SCAN", "program": "dft", "energy_above_hull_meV_per_atom": 10, "magnetic_order": "none"}, "notes_on_the_results": {"notes": ["The longitudinal e is largest in size along (x, y, z) = (0.00, 0.94, 0.34), at +0.23 C/m². Of that, +0.90 comes from the electrons with the atoms held, and −0.67 from the atoms' shifts.", "A plate's most nearly longitudinal thickness vibration has a coupling k² of up to 0.3%, with the plate's normal along (x, y, z) = (0.00, 0.94, 0.34). Along it, the static permittivity with the cell held is 12.4, and the stiffness against stretching is 168 GPa. A shear thickness vibration's k² is up to 0.5%, with the normal along a. Its motion is along (x, y, z) = (0.00, 0.82, −0.57), with an e of 0.20 C/m² in size and a stiffness at zero field of 66.2 GPa. The static permittivity along that normal is 12.4.", "In a film that its substrate holds in the plane, the transverse coefficient e₃₁,f, which is the charge on its faces for a stretch in the plane, is up to 0.20 C/m² in size, with the film's normal along (x, y, z) = (0.00, −0.81, 0.58). With that normal, e₃₁,f is +0.20 C/m² for a stretch along (x, y, z) = (1.00, 0.00, 0.00), against −0.20 for one across that. Of the +0.20, +0.78 comes from the electrons with the atoms held, and −0.58 from the atoms' shifts. The harvesting figure e₃₁,f²/ε is up to 0.4 GPa, with the normal along (x, y, z) = (0.00, −0.81, 0.58), where the film's relative permittivity is 12.3.", "In size, the largest longitudinal d is 1.7 pC/N, along (x, y, z) = (0.00, 0.94, 0.34). The largest voltage coefficient g of a plate with electrodes on its faces, which is d over the free crystal's permittivity, both along its normal, is 15.8 mV m/N, along (x, y, z) = (0.00, 0.94, 0.34). The largest shear coefficient of any cut is 3.0 pC/N in size, with the field along a, and the shear in a plane that contains the field. The hydrostatic coefficient, which is the polarisation that an equal pressure on all sides gives, is 0.1 pC/N in size. For a field along the polar axis, in whichever sense gives the larger result, the least of the three principal strain coefficients is −0.9 pC/N.", "The electrons' and the atoms' parts largely cancel, so e and the figures that follow from it are rough.", "The remaining notes are on the crystal's structure and ground state.", "Another structure of this formula, one from Alexandria in space group I-42d, lies 6 meV per atom below the crystal."]}, "run_times": {"this_property": ["r²SCAN DFPT Γ-point phonons, permittivity and Born charges with their ground state (4 atoms, 256 k-points, 864-point k-mesh for the density and further k-points of its own for the field's response): 1.8 min on 4 vCPUs (AMD EPYC).", "r²SCAN single point with Berry-phase polarisation, 5 runs (4 atoms, 9×9×9 k-mesh): 18 to 39 s each on 4 vCPUs (AMD EPYC), summing to 2.8 min.", "Together these used 18 vCPU-minutes."]}}